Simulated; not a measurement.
{"series": "Ions by the loss of X from RuCp(CO)2X, in the gas", "what_changes": "the ligand X", "about": "These values are gathered from the members' own records, and the series may have further members that aren't given here. A pair of members is compared in the methods that have both. The methods disagree on it if two put it in opposite orders, each by more than any stated margin, and it's otherwise too close to tell if one is within that margin. Signs are counted likewise. A percentage is null where the mean size is within the margin. Agreement between methods doesn't show that they're right.", "quantities": [{"quantity": "the threshold at 0 K of dissociative attachment, with the electron on what is lost, in eV", "methods_and_checks": ["A threshold is the least energy that an electron has to bring for the parts at rest, with no barrier or resonance calculated, and a negative one means that the step gives out energy. Single points in PySCF, in a triple-zeta basis with diffuse functions (quadruple zeta for CCSD(T)), on ωB97X-D3(BJ) structures, with a shared spin–orbit shift and, unless the value is vertical, zero-point energy. A member may never have been made. Each ion has the lowest form that any start reached. Other isomers weren't searched for, and may lie lower. Thresholds of attachment aren't checked against measurements."], "members": [{"member": "e⁻ + RuCpH(CO)2 → RuCp(CO)2 + H⁻ (X = H)", "ωB97M-V": 2.41, "PBE0-D3(BJ)": 2.48, "r²SCAN-D4": 2.44, "B2GP-PLYP-D3(BJ)": 2.68}, {"member": "e⁻ + RuCpMe(CO)2 → RuCp(CO)2 + CH3⁻ (X = Me)", "ωB97M-V": 2.28, "PBE0-D3(BJ)": 2.34, "r²SCAN-D4": 2.3, "B2GP-PLYP-D3(BJ)": 2.47}, {"member": "e⁻ + RuCpEt(CO)2 → RuCp(CO)2 + C2H5⁻ (X = Et)", "ωB97M-V": 2.45, "PBE0-D3(BJ)": 2.51, "r²SCAN-D4": 2.48, "B2GP-PLYP-D3(BJ)": 2.69}, {"member": "e⁻ + RuCp(SiH3)(CO)2 → RuCp(CO)2 + SiH3⁻ (X = SiH3, silyl)", "ωB97M-V": 1.7, "PBE0-D3(BJ)": 1.74, "r²SCAN-D4": 1.69, "B2GP-PLYP-D3(BJ)": 2.11}, {"member": "e⁻ + RuCpCl(CO)2 → RuCp(CO)2 + Cl⁻ (X = Cl)", "ωB97M-V": -0.21, "PBE0-D3(BJ)": -0.23, "r²SCAN-D4": -0.26, "B2GP-PLYP-D3(BJ)": -0.17}], "agreement": {"margin": 0.05, "all methods": {"on_each_member's_sign": {"agree": 5, "disagree": 0}, "on_each_pair's_order": {"agree": 9, "disagree": 0, "too_close_to_tell": 1}}, "PBE0-D3(BJ) against ωB97M-V": {"on_each_member's_sign": {"agree": 5, "disagree": 0}, "on_each_pair's_order": {"agree": 9, "disagree": 0, "too_close_to_tell": 1}, "mean_difference": 0.042, "mean_absolute_difference_as_percent_of_the_mean_size": 2.8, "mean_absolute_difference_in_changes_between_members_as_percent_of_their_mean_size": 3.3}, "r²SCAN-D4 against ωB97M-V": {"on_each_member's_sign": {"agree": 5, "disagree": 0}, "on_each_pair's_order": {"agree": 9, "disagree": 0, "too_close_to_tell": 1}, "mean_difference": 0.004, "mean_absolute_difference_as_percent_of_the_mean_size": 1.5, "mean_absolute_difference_in_changes_between_members_as_percent_of_their_mean_size": 3.3}, "B2GP-PLYP-D3(BJ) against ωB97M-V": {"on_each_member's_sign": {"agree": 5, "disagree": 0}, "on_each_pair's_order": {"agree": 9, "disagree": 0, "too_close_to_tell": 1}, "mean_difference": 0.23, "mean_absolute_difference_as_percent_of_the_mean_size": 12.7, "mean_absolute_difference_in_changes_between_members_as_percent_of_their_mean_size": 13.6}}}, {"quantity": "the threshold at 0 K of dissociative ionisation, in eV", "methods_and_checks": ["A threshold is the least energy that an electron has to bring for the parts at rest, with no barrier or resonance calculated, and a negative one means that the step gives out energy. Single points in PySCF, in a triple-zeta basis with diffuse functions (quadruple zeta for CCSD(T)), on ωB97X-D3(BJ) structures, with a shared spin–orbit shift and, unless the value is vertical, zero-point energy. A member may never have been made. Each ion has the lowest form that any start reached. Other isomers weren't searched for, and may lie lower. The check that follows covers only the members that are marked as within it. On 16 measured thresholds of dissociative ionisation (of halomethanes, three hydrides and three carbonyls), ωB97M-V is off by a mean of 0.25 eV (2.1%), which passes the limit of 3% that was set beforehand, as do its trends."], "members": [{"member": "e⁻ + RuCpH(CO)2 → RuCp(CO)2⁺ + H + 2 e⁻ (X = H)", "ωB97M-V": 9.94, "PBE0-D3(BJ)": 10.0, "r²SCAN-D4": 10.18, "B2GP-PLYP-D3(BJ)": 10.08}, {"member": "e⁻ + RuCpMe(CO)2 → RuCp(CO)2⁺ + CH3 + 2 e⁻ (X = Me)", "ωB97M-V": 9.11, "PBE0-D3(BJ)": 9.21, "r²SCAN-D4": 9.22, "B2GP-PLYP-D3(BJ)": 9.31}, {"member": "e⁻ + RuCpEt(CO)2 → RuCp(CO)2⁺ + C2H5 + 2 e⁻ (X = Et)", "ωB97M-V": 8.98, "PBE0-D3(BJ)": 9.06, "r²SCAN-D4": 9.1, "B2GP-PLYP-D3(BJ)": 9.24}, {"member": "e⁻ + RuCp(SiH3)(CO)2 → RuCp(CO)2⁺ + SiH3 + 2 e⁻ (X = SiH3, silyl)", "ωB97M-V": 9.93, "PBE0-D3(BJ)": 9.99, "r²SCAN-D4": 10.01, "B2GP-PLYP-D3(BJ)": 10.24}, {"member": "e⁻ + RuCpCl(CO)2 → RuCp(CO)2⁺ + Cl + 2 e⁻ (X = Cl)", "ωB97M-V": 10.15, "PBE0-D3(BJ)": 10.23, "r²SCAN-D4": 10.37, "B2GP-PLYP-D3(BJ)": 10.23}], "agreement": {"margin": 0.05, "all methods": {"on_each_member's_sign": {"agree": 5, "disagree": 0}, "on_each_pair's_order": {"agree": 8, "disagree": 1, "too_close_to_tell": 1}}, "PBE0-D3(BJ) against ωB97M-V": {"on_each_member's_sign": {"agree": 5, "disagree": 0}, "on_each_pair's_order": {"agree": 9, "disagree": 0, "too_close_to_tell": 1}, "mean_difference": 0.076, "mean_absolute_difference_as_percent_of_the_mean_size": 0.8, "mean_absolute_difference_in_changes_between_members_as_percent_of_their_mean_size": 3.2}, "r²SCAN-D4 against ωB97M-V": {"on_each_member's_sign": {"agree": 5, "disagree": 0}, "on_each_pair's_order": {"agree": 9, "disagree": 0, "too_close_to_tell": 1}, "mean_difference": 0.154, "mean_absolute_difference_as_percent_of_the_mean_size": 1.6, "mean_absolute_difference_in_changes_between_members_as_percent_of_their_mean_size": 13.6}, "B2GP-PLYP-D3(BJ) against ωB97M-V": {"on_each_member's_sign": {"agree": 5, "disagree": 0}, "on_each_pair's_order": {"agree": 8, "disagree": 0, "too_close_to_tell": 2}, "mean_difference": 0.198, "mean_absolute_difference_as_percent_of_the_mean_size": 2.1, "mean_absolute_difference_in_changes_between_members_as_percent_of_their_mean_size": 18.3}}}, {"quantity": "the threshold at 0 K of dissociative attachment, with the electron on what remains, in eV", "methods_and_checks": ["A threshold is the least energy that an electron has to bring for the parts at rest, with no barrier or resonance calculated, and a negative one means that the step gives out energy. Single points in PySCF, in a triple-zeta basis with diffuse functions (quadruple zeta for CCSD(T)), on ωB97X-D3(BJ) structures, with a shared spin–orbit shift and, unless the value is vertical, zero-point energy. A member may never have been made. Each ion has the lowest form that any start reached. Other isomers weren't searched for, and may lie lower. Thresholds of attachment aren't checked against measurements."], "members": [{"member": "e⁻ + RuCpH(CO)2 → RuCp(CO)2⁻ + H (X = H)", "ωB97M-V": 1.44, "PBE0-D3(BJ)": 1.29, "r²SCAN-D4": 1.26, "B2GP-PLYP-D3(BJ)": 1.03}, {"member": "e⁻ + RuCpMe(CO)2 → RuCp(CO)2⁻ + CH3 (X = Me)", "ωB97M-V": 0.61, "PBE0-D3(BJ)": 0.49, "r²SCAN-D4": 0.31, "B2GP-PLYP-D3(BJ)": 0.27}, {"member": "e⁻ + RuCpEt(CO)2 → RuCp(CO)2⁻ + C2H5 (X = Et)", "ωB97M-V": 0.48, "PBE0-D3(BJ)": 0.35, "r²SCAN-D4": 0.19, "B2GP-PLYP-D3(BJ)": 0.2}, {"member": "e⁻ + RuCp(SiH3)(CO)2 → RuCp(CO)2⁻ + SiH3 (X = SiH3, silyl)", "ωB97M-V": 1.43, "PBE0-D3(BJ)": 1.28, "r²SCAN-D4": 1.1, "B2GP-PLYP-D3(BJ)": 1.19}, {"member": "e⁻ + RuCpCl(CO)2 → RuCp(CO)2⁻ + Cl (X = Cl)", "ωB97M-V": 1.65, "PBE0-D3(BJ)": 1.52, "r²SCAN-D4": 1.46, "B2GP-PLYP-D3(BJ)": 1.18}], "agreement": {"margin": 0.05, "all methods": {"on_each_member's_sign": {"agree": 5, "disagree": 0}, "on_each_pair's_order": {"agree": 8, "disagree": 1, "too_close_to_tell": 1}}, "PBE0-D3(BJ) against ωB97M-V": {"on_each_member's_sign": {"agree": 5, "disagree": 0}, "on_each_pair's_order": {"agree": 9, "disagree": 0, "too_close_to_tell": 1}, "mean_difference": -0.136, "mean_absolute_difference_as_percent_of_the_mean_size": 12.1, "mean_absolute_difference_in_changes_between_members_as_percent_of_their_mean_size": 2.5}, "r²SCAN-D4 against ωB97M-V": {"on_each_member's_sign": {"agree": 5, "disagree": 0}, "on_each_pair's_order": {"agree": 9, "disagree": 0, "too_close_to_tell": 1}, "mean_difference": -0.258, "mean_absolute_difference_as_percent_of_the_mean_size": 23.0, "mean_absolute_difference_in_changes_between_members_as_percent_of_their_mean_size": 12.9}, "B2GP-PLYP-D3(BJ) against ωB97M-V": {"on_each_member's_sign": {"agree": 5, "disagree": 0}, "on_each_pair's_order": {"agree": 8, "disagree": 0, "too_close_to_tell": 2}, "mean_difference": -0.348, "mean_absolute_difference_as_percent_of_the_mean_size": 31.0, "mean_absolute_difference_in_changes_between_members_as_percent_of_their_mean_size": 18.6}}}]}